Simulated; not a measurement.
{"film": "amorphous In–Ga–Zn oxide (In:Ga:Zn = 1:3:2)", "defect": "an oxygen vacancy", "method": "Plane-wave PAW DFT in VASP 6.6.1, with the potentials In_d, Ga_d_GW, Zn, O and H, at 450 eV, in a periodic amorphous cell of about 72 metal atoms, made self-consistent at the one k-point (¼, ¼, ¼). Each run begins with a rough one in PBEsol, which in a charged cell gives a BRMIX warning, as it starts from neutral atoms. Every run is a single point at a structure that r²SCAN relaxed in our DFT code, in a cell that a learned potential had quenched. A defect's structure is a minimum from a search about one site. It needn't be the lowest there, nor its charge the stable one. The cell has one defect for about 100 O, and a uniform background cancels any charge. Its O are matched to the perfect film's by the least movement, which also names any vacant site, and a distance from the defect is from the nearest of that site and its H. r²SCAN and LAK are meta-GGAs, and HSE06 is a screened hybrid. A shift is a core electron's binding energy, as XPS sees it, less its element's mean in the perfect cell. An initial-state shift has no hole, and is that of the depth of r²SCAN's 1s level, for the metals too. A shift with the hole comes from the cost in total energy of taking an electron from one atom's O 1s, In 3d, Ga 2p or Zn 2p shell and out of the cell, while the valence electrons relax, without spin, and the atoms and the other core electrons are held. That cost less the 1s level's depth is set against its mean over eight O, or two atoms of that metal, drawn at random from the perfect cell, and the difference is added to the initial-state shift. A defect's cell is aligned with the perfect one on the levels of the half of the atoms that lie furthest from the defect. The atoms described are any hydroxyl's O, the nearest metal to any H on metal and, where electrons are trapped, the nearby metal or pair of metals whose spheres gain most s electrons in r²SCAN. Beside an H, those must also match the metals that hold the electrons in our DFT code. If that leaves no O or no metal, the most changed one is added, which is that within 4 Å whose 1s level the defect moves most, up or down. In, Ga and Zn count as bonded to O within 2.65, 2.35 and 2.5 Å, and to H within 2.45, 2.2 and 2.25, and H to O within 1.3.", "film's_making": "The film is modelled by 8 cubic, periodic and stoichiometric cells of 168 atoms, with no surface and no hydrogen of their own. A learned potential cooled each from a melt, at 10 K/ps from 1,900 to 700 K, at no pressure. r²SCAN relaxed the cells to zero pressure, though a cube keeps a shear stress of about 1 GPa, and aged them: it put a vacancy (neutral, and +2) or a proton at each O, or a hydride beside each metal atom, relaxed, undid that and relaxed again, and kept any form that was over 0.04 eV lower with no O–O or metal–metal bond. A wider search can still find lower ones. A sputtered or ALD film isn't made so, and its structure may differ.", "known_errors": "An initial-state shift can have the wrong sign beside a defect: in our first 450 or so defects, r²SCAN's hole added 0.4 to 1.0 eV at a hydroxyl, and took 0.3 to 1.0 eV from a metal with trapped electrons, 0.2 ± 0.1 from a hydride's metal and 0.1 ± 0.2 from an O beside a vacancy. Beside a charged defect that was alone, with no free carriers, the shifts would be roughly 0.2 eV higher for each positive charge and lower for each negative one, which can be 100% of them, and that isn't added. The few drawn atoms leave the zero of the shifts with a hole unsure by about 0.04 eV, or 8% of a shift of 0.5 eV. In five defects' cells, a cutoff of 600 eV or four k-points moved r²SCAN's shifts by at most 0.01 eV, or 2% of their mean size. Between gases, such shifts were within about 5% of those of PySCF with all electrons, though each metal had only two or three gases. No larger cell was tried, and no second code has repeated a film.", "lab_check": "Against hydroxyls' measured O 1s shifts in eight crystalline hydroxides and oxyhydroxides, r²SCAN's were 14% (0.16 eV) off on average, mostly too small, which passes our bar of 25%. LAK's and HSE06's were 12% off. In amorphous InGaZnO₄, ZnGa₂O₄ and ZnAl₂O₄, seven separations of O 1s from a metal's line, less the same in that metal's own oxide, were 92% (0.23 eV) off in r²SCAN, which misses that bar, though the sources themselves scatter by 0.1 to 0.3 eV. The shifts of metal–metal bonds in GaSe and InSe had the right sign and were 33% too small, but are too few for a test. No shift at a vacancy or a hydride was checked.", "series": "XPS shifts: oxygen vacancies in amorphous In–Ga–Zn oxide (In:Ga:Zn = 1:3:2)", "cell": {"name": "cell 1, site 87", "atoms_with_no_defect": "In12 Ga36 Zn24 O96", "side_Å": 12.82, "film's_density_g/cm³": 5.48}, "charge": "0", "metals_about_the_vacant_site_in_the_perfect_film": "In2GaZn", "atoms_within_4_Å_of_the_defect_or_described_below,_by_their_numbers_in_this_cell,_xyz_in_Å": "the vacant site: 0.00 0.00 0.00; In 9: 0.94 1.25 -0.93; In 8: 1.34 -1.00 0.87; Ga 16: -0.90 -1.78 -0.98; O 117: -2.27 -0.66 -0.33; Zn 60: -2.08 0.13 1.44; O 134: -0.37 -2.44 0.70; O 166: -0.44 0.77 2.42; O 139: 0.80 -1.88 -1.79; O 153: -0.78 2.24 -1.54; O 148: -1.08 -0.30 -2.95; O 106: 3.16 0.48 0.51; O 123: 1.59 0.80 -2.96; O 116: 1.29 -1.42 2.98; Ga 29: -1.67 1.45 -2.90; Zn 48: 0.83 -0.84 -3.46; Ga 37: -0.40 -0.81 3.59; O 140: 2.80 -2.45 0.58; O 118: -2.11 -1.32 2.88; Ga 22: -0.12 2.57 2.82; O 131: 2.62 2.72 -0.93; O 147: 0.75 3.57 1.49", "atoms": [{"line": "O 1s of atom 117", "is": "the most changed O within 4 Å", "neighbours_(and_how_many_O_each_metal_has)": "Ga at 1.86 Å (4 O), Ga at 1.88 Å (4 O), Zn at 1.95 Å (4 O)", "from_the_defect_Å": 2.39, "in_the_perfect_film": "Ga at 1.82 Å (4 O), Ga at 1.91 Å (6 O), Zn at 2.00 Å (5 O)", "moved_from_there_Å": 0.34, "initial-state_shift_in_r²SCAN_eV": 0.28, "of_which_the_change_from_the_perfect_film_eV": 0.55, "shift_with_the_hole_eV": {"r²SCAN": 0.35, "LAK": 0.36, "HSE06": 0.34}}, {"line": "In 3d of atom 9", "is": "a metal with a share of the trapped electrons", "neighbours": "O at 2.07, 2.17 and 2.24 Å; nearest metal In at 2.91 Å", "from_the_defect_Å": 1.82, "in_the_perfect_film": "O at 2.04, 2.06, 2.11, 2.14 and 2.61 Å; nearest metal Ga at 2.94 Å", "moved_from_there_Å": 0.31, "s_electrons_gained_in_r²SCAN": 0.15, "initial-state_shift_in_r²SCAN_eV": 0.22, "of_which_the_change_from_the_perfect_film_eV": -0.03, "shift_with_the_hole_eV": {"r²SCAN": -0.42, "LAK": -0.39, "HSE06": -0.47}}, {"line": "In 3d of atom 8", "is": "a metal with a share of the trapped electrons", "neighbours": "O at 2.08, 2.15, 2.25 and 2.36 Å; nearest metal In at 2.91 Å", "from_the_defect_Å": 1.89, "in_the_perfect_film": "O at 2.03, 2.08, 2.10, 2.19 and 2.40 Å; nearest metal Ga at 2.93 Å", "moved_from_there_Å": 0.29, "s_electrons_gained_in_r²SCAN": 0.07, "initial-state_shift_in_r²SCAN_eV": 0.15, "of_which_the_change_from_the_perfect_film_eV": 0.26, "shift_with_the_hole_eV": {"r²SCAN": -0.39, "LAK": -0.39, "HSE06": -0.45}}], "other_atoms_within_4_Å": {"columns": "the atom (and its neighbours), its distance from the defect in Å, its initial-state shift in r²SCAN, and the change in that from the perfect film, in eV", "rows": ["Ga 16 (4 O, was 6 O) 2.22 -0.05 0.40", "Zn 60 (4 O, was 5 O) 2.53 0.25 0.31", "O 134 (InGaZn, was InGaZn2) 2.56 -0.29 0.24", "O 166 (Ga2Zn) 2.58 0.09 0.41", "O 139 (Ga2Zn) 2.72 -0.10 0.22", "O 153 (InGaZn) 2.83 -0.26 -0.04", "O 148 (Ga2Zn, was Ga3Zn) 3.15 0.08 -0.04", "O 106 (InGa2, was In2Ga2) 3.23 -0.36 -0.51", "O 123 (InGaZn) 3.45 -0.51 -0.26", "O 116 (InGa2Zn) 3.54 0.12 -0.09", "Ga 29 (4 O) 3.64 0.15 -0.03", "Zn 48 (4 O) 3.66 -0.10 -0.05", "Ga 37 (5 O) 3.71 0.44 0.10", "O 140 (InGaZn) 3.77 -0.37 -0.23", "O 118 (Ga2Zn2) 3.81 0.51 0.23", "Ga 22 (4 O) 3.81 0.04 0.12", "O 131 (In2Ga2) 3.89 0.11 -0.30", "O 147 (InGa2) 3.94 0.47 -0.15"]}, "initial-state_shifts_in_r²SCAN_of_the_cell's_95_O": {"mean_change_from_the_perfect_film_of_the_13_within_4_Å_eV": 0.0, "greatest_eV": {"here": 0.82, "at_the_same_sites_in_the_perfect_film": 0.79}, "number_over_+0.8_eV": {"here": 2, "at_the_same_sites_in_the_perfect_film": 0}}, "mean_seconds_for_one_hole_on_16_vCPUs,_with_the_last_two_starting_from_r²SCAN's_orbitals": {"the start in PBEsol": 233, "r²SCAN": 403, "LAK": 505, "HSE06": 2615}, "run_times": ["r²SCAN ground state, with core levels and field gradients, in VASP, 2 runs (167 to 168 atoms): 621 to 764 s each on 16 vCPUs (AMD EPYC, Intel Xeon).", "single points with a core hole in r²SCAN, then LAK, then HSE06, in VASP, 3 runs (167 atoms): 3,162 to 4,427 s each on 16 vCPUs (AMD EPYC, Intel Xeon).", "LAK ground state, with core levels and field gradients, in VASP (167 atoms): 783 s on 16 vCPUs (Intel Xeon).", "HSE06 ground state, with core levels and field gradients, in VASP (167 atoms): 2,596 s on 16 vCPUs (AMD EPYC)."]}